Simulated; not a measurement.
{"formula": "CaNi2Zn5", "space_group": "Immm", "property": "relaxed structure and formation energy", "method": {"name": "r²SCAN", "program": "dft", "known_error": "On alloys and other crystals with few anions or none in our tests, it missed measured formation enthalpies by 0.05 eV per atom and volumes by 1.5% on average. Its competing phases and elements may have used any of our builds. Put on one zero, their energies agreed within 0.13 meV per atom in nine of ten, but about one magnetic run in fifty ended in another state."}, "notes": ["A learned potential took the relaxation's first steps, and DFT finished it. No distortion of lower symmetry was looked for, except any that an order of spins or orbitals brings, so the crystal may be unstable against one.", "The hull is built from a list of measured and predicted phases of these elements, in the same method. Most of those were relaxed by a learned potential and then loosely by DFT, which in a few left the potential's cell as it was.", "In our tests the cohesive energies of 22 transition metals missed by 0.4 eV per atom on average, and a compound carries its elements' errors in proportion.", "The states at the Fermi level are averaged over about 0.1 eV.", "A label such as Zn1 counts that element's sites, in the structure's order.", "The formation energy is relative to fcc Ca, ferromagnetic fcc Ni and hcp Zn.", "Our list of phases has no other structure of this formula, so none was compared."], "structure": {"cell": {"a": 3.868, "b": 7.104, "c": 9.322}, "sites": [["Ca", "2a", 0, 0, 0], ["Ni", "4j", 0.5, 0, 0.25], ["Zn", "2d", 0.5, 0, 0.5], ["Zn", "8l", 0, 0.1842, 0.3393]], "relaxed_in": "r²SCAN", "before_relaxation": {"source": "a calculated one from the Alexandria database", "space_group": "Immm", "cell": {"a": 3.853, "b": 7.295, "c": 9.467}, "sites": [["Ca", "2a", 0, 0, 0], ["Ni", "4j", 0.5, 0, 0.2482], ["Zn", "2d", 0.5, 0, 0.5], ["Zn", "8l", 0, 0.1867, 0.3418]]}}, "values": {"formation_energy_eV_per_atom": -0.189, "energy_above_hull_meV_per_atom": 104, "cohesive_energy_eV_per_atom": 2.53, "band_gap_eV": 0.0, "states_at_fermi_level_per_eV_per_atom": 0.45, "unenhanced_sommerfeld_coefficient_mJ_per_K2_per_mol_of_atoms": 1.05, "density_g_per_cm3": 6.28, "volume_Å3_per_atom": 16.01, "magnetic_order": "none", "dimensions_of_bonding": 3, "is_polar": false, "nearest_neighbours_Å": {"Ni–Zn": 2.33, "Ca–Ni": 3.03}, "neighbours": {"Ca": "4 Ni at 3.03 Å and 14 Zn (8 at 3.32, 4 at 3.42 and 2 at 3.55 Å)", "Ni": "7 Zn (1 at 2.33, 2 at 2.39 and 4 at 2.48 Å) and 2 Ca at 3.03 Å", "Zn1": "2 Ni at 2.33 Å (180° apart), 8 Zn at 2.77 Å and 2 Ca at 3.55 Å", "Zn2": "3 Ni (1 at 2.39 and 2 at 2.48 Å), 6 Zn at 2.62 to 3.00 Å and 3 Ca (2 at 3.32 and 1 at 3.42 Å)"}, "shortest_distances_of_other_pairs_Å": {"Ca–Ca": 3.87, "Ni–Ni": 3.87}, "lowest_mixture_of_other_formulas": [{"formula": "Ca2Ni3Zn14", "space_group": "R-3m", "share_of_atoms": 0.528, "formation_energy_eV_per_atom": -0.284, "structure_is_from": "our own calculations"}, {"formula": "CaNi2Zn3", "space_group": "P6/mmm", "share_of_atoms": 0.417, "formation_energy_eV_per_atom": -0.31, "structure_is_from": "the Materials Project"}, {"formula": "NiZn", "space_group": "P4/mmm", "share_of_atoms": 0.056, "formation_energy_eV_per_atom": -0.254, "structure_is_from": "the Materials Project"}], "energy_above_that_mixture_meV_per_atom": 104}, "notes_on_the_results": {"notes": ["No lower state came from starting with parallel or opposed spins."]}, "run_times": {"relaxation_and_ground_state": ["The learned potential PET-OMat, first guess at the structure, which DFT may not use (8 atoms): 13 s on 4 vCPUs (AMD EPYC).", "r²SCAN single point, 7 runs (8 atoms): from 13 s (288 k-points, light settings) to 42 s (288 k-points, spin-polarised, light settings) on 4 vCPUs (Intel Xeon), summing to 3.0 min.", "r²SCAN single point, 4 runs (16 atoms, 144 k-points, spin-polarised, light settings): 11 to 16 s each on 16 vCPUs (Intel Xeon), summing to 55 s.", "r²SCAN relaxation, 2 runs (8 atoms): 8 s (288 k-points, 7 steps) and 15 s (864 k-points, 4 steps) on 16 vCPUs (AMD EPYC).", "r²SCAN single point with band energies (8 atoms, 360 k-points, bands at 286 k-points): 31 s on 16 vCPUs (Intel Xeon).", "Together these used 42 vCPU-minutes."]}}